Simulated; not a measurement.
{"formula": "Ho2Se3", "space_group": "Fddd", "property": "large polarons", "method": {"name": "r²SCAN+rVV10, by Fröhlich's model and Feynman's solution of it, from the band masses, the Born charges and the vibrations at Γ, with the response to a field in r²SCAN", "program": "our DFT code", "known_error": "In our tests on six simple semiconductors and halides, the electrons' coupling lay within 20% of the value that follows from measurements in five (listed by Devreese, arXiv:cond-mat/0004497) and was half of it in CuCl (whose measured phonon we took from memory), and holes, edges of d or f bands and compounds of Pb, Bi or Po weren't tested; none of those tests used our PAW files with 4f in the core."}, "notes": ["Spin–orbit coupling is left out. Where an edge is made of the levels of Se, other than s levels, it can change that carrier's mass severalfold, and the other values change with the mass.", "With 4f held in the core, the band edges are those of the other electrons, and the real crystal may have a 4f level between them.", "Masses are in electron masses, at the polar phonons' energy from each band edge, and α is the Fröhlich coupling. The model leaves out short-range forces, which can trap a carrier whatever its α.", "Here k is in the reciprocal vectors of the cell that is given.", "The remaining notes are on the crystal's structure and ground state.", "Ho is calculated as trivalent, with its 4f electrons held in the core, so their moment and levels are left out. Its PAW file is pslibrary's, regenerated with an added f projector that was set by agreement with VASP.", "The gap in r²SCAN+rVV10 is typically 20 to 30% too narrow, by our tests."], "values": {"electron_frohlich_coupling": null, "electron_polaron_binding_meV": null, "electron_polaron_mass_m_e": null, "hole_frohlich_coupling": 1.67, "hole_polaron_binding_meV": 43, "hole_polaron_mass_m_e": 1.1, "mean_longitudinal_polar_phonon_meV": 25}, "structure": {"origin_choice": 2, "cell": {"a": 8.101, "b": 11.363, "c": 24.185}, "sites": [["Ho", "16g", 0.125, 0.125, 0.0409], ["Ho", "16g", 0.125, 0.125, 0.3776], ["Se", "16e", 0.369, 0.125, 0.125], ["Se", "32h", 0.1185, 0.3731, 0.2064]], "relaxed_in": "r²SCAN+rVV10", "starting_structure": "a calculated one from the Materials Project"}, "ground_state": {"method": "r²SCAN+rVV10", "program": "our DFT code", "energy_above_hull_meV_per_atom": 0, "magnetic_order_without_4f_moments": "none"}, "notes_on_the_results": {"notes": ["ε∞ is 6.50 and ε₀ is 15.5, and 1/ε∞ − 1/ε₀, as a mean over directions, is 0.0893. The longitudinal polar modes that screen most lie between 19 and 28 meV.", "Electrons, at the zone-boundary point k = (0, 1, 0): the conductivity mass is 0.32, and α uses ⟨√m⟩² = 0.42, over 2 bands. Summed over the polar modes, α is 1.35, and with a mean phonon of 25 meV the length √(ħ/2mω) is 18.9 Å. The polaron is bound by 34.8 meV, and its mass is 0.43. With the band's anisotropy, the coupling adds to the polaron's mass, to first order, as α = 1.57 would in a round band. By direction and band, the masses run from about 0.25 to 1.9 or more, so one mass stands for them only roughly. The conductivity mass and the polaron's mass are unsure, since they depend on how the band is interpolated and averaged between the calculated directions. The band is no ellipsoid, and by a rough estimate its warping could change the polaron's mass by a tenth to a fifth. None of these numbers for the electrons counts as a value, since in r²SCAN+rVV10 another valley at Γ, or a flat stretch of the band, lies within 0.05 eV of their edge, and the model leaves that out.", "Holes, at Γ: the conductivity mass is 0.78, and α uses ⟨√m⟩² = 0.64, over 3 bands. Summed over the polar modes, α is 1.67, and with a mean phonon of 25 meV the length √(ħ/2mω) is 15.3 Å. The polaron is bound by 43.1 meV, and its mass is 1.1. The bands' mixing, which is left out, would make the polaron heavier. By direction and band, the masses run from about 0.19 to 1.3 or more, so one mass stands for them only roughly.", "Each band within 0.12 eV of an edge is calculated out to 0.4 Å⁻¹ from it, and interpolated smoothly between the calculated directions. The conductivity mass is from the carriers' mean squared speed in those bands, by Boltzmann's weights. Their kT is set to two fifths of the phonons' energy, so that a parabolic band's current would be carried at that energy.", "For the coupling and the range of masses, a band is taken as a parabola in each direction, which understates α and the polaron's mass where it flattens further out. Where it doesn't reach the phonons' energy, the parabola is fitted where it comes nearest to that, and is rough. In the coupling, a split-off band counts by its Boltzmann factor at 300 K, or is left out if it's over 0.04 eV away and flat in some direction. A polaron's mass is the conductivity mass times the factor that Feynman's whole solution gives for the ellipsoid that best fits its band."]}, "run_times": {"this_property": ["Our DFT code, r²SCAN+rVV10 finite-difference Γ-point phonons with their ground state (20 atoms, 32 k-points): 15 min on 16 vCPUs (AMD EPYC).", "Our DFT code, r²SCAN DFPT permittivity and Born charges with their ground state (20 atoms, 32 k-points, 64-point k-mesh for the field's response in a reduced basis): 8.0 min on 16 vCPUs (AMD EPYC).", "Our DFT code, r²SCAN+rVV10 single point with band energies, 2 runs (20 atoms, 25 k-points, bands at 56 k-points): 21 s each on 16 vCPUs (AMD EPYC).", "Our DFT code, r²SCAN+rVV10 single point with band energies, 2 runs (20 atoms, 25 k-points, bands at 4 k-points): 16 to 18 s each on 4 vCPUs (AMD EPYC).", "Together these used 6.2 vCPU-hours."]}}